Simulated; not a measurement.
{"formula": "AsSCl", "space_group": "P2_1/c", "property": "refractive index and optical absorption", "method": {"name": "r²SCAN+rVV10 by independent particles, moved to HSE06's gap, without excitons, local fields, phonons or spin–orbit coupling", "program": "dft", "known_error": "In our tests on 54 crystals with direct gaps over 1.2 eV, it missed the refractive index measured below the gap by 3% on average, while Abbe numbers were about a quarter too high, and absorption near the edge was often only half the measured."}, "notes": ["Local fields would lower the index and the absorption most for light polarised perpendicular to its chains.", "The onsets share the error of HSE06's gap. In our tests on 150 semiconductors to which it gave 1 to 4 eV, HSE06 missed the measured gap by 0.3 eV on average, and was up to about 1 eV too narrow in ionic ones.", "Coordinates of k are in the reciprocal axes of the conventional cell.", "The remaining notes are on the crystal's structure and ground state.", "The gap in r²SCAN+rVV10 is typically 20 to 30% too narrow, by our tests."], "caution": "The crystal's structure or ground state is in some doubt; see the notes after the results.", "values": {"refractive_index_at_long_wavelengths": 2.35, "electronic_permittivity": 5.5, "refractive_index_at_589_nm": 2.47, "refractive_index_at_589_nm_by_polarisation": {"at 7° from a": 2.32, "nearly perpendicular to the ab plane": 2.53, "along b": 2.55}, "birefringence_at_long_wavelengths": 0.176, "birefringence_at_589_nm": 0.232, "abbe_number": 14, "onset_of_direct_absorption_at_1_per_μm_eV": 3.22, "onset_above_band_gap_eV": 0.25, "onset_of_direct_absorption_at_10_per_μm_eV": 3.88, "direct_absorption_at_589_nm_per_μm": 0, "efficiency_of_an_ideal_solar_cell_0.5_μm_thick_by_direct_absorption_percent": 2.5}, "structure": {"cell": {"a": 8.119, "b": 4.12, "c": 11.608, "beta": 130.14}, "sites": [["As", "4e", 0.2248, 0.1682, 0.3669], ["S", "4e", 0.0874, 0.5437, 0.1815], ["Cl", "4e", 0.3432, 0.0233, 0.0696]], "relaxed_in": "r²SCAN+rVV10", "starting_structure": "a calculated one from the Open Quantum Materials Database"}, "ground_state": {"method": "r²SCAN+rVV10", "program": "dft", "energy_above_hull_meV_per_atom": 6, "magnetic_order": "none"}, "notes_on_the_results": {"notes": ["Every transition is moved up by 0.66 eV, which makes the least direct gap 3.13 eV, as in HSE06. The band gap in HSE06 is 2.97 eV, and without phonons nothing is absorbed between the two.", "The transition across r²SCAN+rVV10's least direct gap, at the zone-boundary point k = (0.5, 0, 0), is forbidden or nearly so: its Kane energy 2|p|²/m is under 0.01 eV. The first transition at that point whose mean Kane energy is 1 eV or more lies 1.26 eV higher.", "Some polarisation reaches 1 per μm at 3.20 eV, and at 3.51 eV all of them do, a spread of 0.31 eV. The first polarisation lies along b and the last at 3° from c, 90° apart.", "Up to 10 eV, the mean ε₂, smoothed by 0.1 eV, has peaks of 9.7 at 6.1 eV and 4.8 at 8.6 eV.", "Sunlight (AM1.5G) offers 2.0 mA/cm² above the band gap of 2.97 eV, of which a film 500 nm thick on a mirror, with no reflection at its front, absorbs 1.0 by direct transitions. With only the radiative loss of a perfect absorber with that gap, a film's efficiency would be 2.5%.", "The remaining notes are on the crystal's structure and ground state.", "Learned potentials relaxed some other structures of this formula and put them higher, and DFT didn't calculate them, so one may still be lower."]}, "run_times": {"this_property": ["HSE06 single point with band energies (12 atoms, 36 k-points, bands at 5 k-points): 13 s on 16 vCPUs (Intel Xeon).", "r²SCAN+rVV10 single point with independent-particle optics (12 atoms, 60 k-points, 30-point k-mesh for the optics, 111 bands, k·p interpolation between the k-points): 22 s on 4 vCPUs (AMD EPYC).", "r²SCAN+rVV10 single point with independent-particle optics (12 atoms, 60 k-points, 1 k-point for the optics, 22 empty bands): 21 s on 4 vCPUs (AMD EPYC).", "Together these used 6.3 vCPU-minutes."]}}